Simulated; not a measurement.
{"formula": "Ni2ZnGa", "space_group": "Fm-3m", "property": "optical response and colour of a metal", "method": {"name": "r²SCAN", "program": "dft", "known_error": "In our tests on 21 metals, its reflectance near 633 nm missed the measured one by 4 percentage points in the median, but by 19 to 28 in copper, TiN and AuAl₂, and in an earlier test by 38 in VN."}, "notes": ["The spectrum is that of independent particles, without local fields or spin–orbit coupling. The free electrons' damping isn't calculated, but taken as 0.1 eV. The transitions between bands are smeared by 0.1 eV, and their lifetimes, which would smooth peaks and dips, are left out.", "A reflectance is a flat surface's at normal incidence, and the colour is that of its mirror reflection in daylight. They and ε are means over polarisations. The film is free-standing and has that mean ε, and the sunlight is AM1.5G. The sphere is far smaller than the wavelength, and a value for a range is a mean over photon energy. The dip is the lowest clear local minimum from 390 to 750 nm, and its place is only rough.", "The lowest plasmon is taken as the first energy at which ε₁ rises through zero with an ε₂ under 2, or under 5 if that zero is sharp. The strongest peak of energy loss can lie far higher. Over 8 eV ε₁ often grazes zero, so the plasmon can be many eV wide, and another zero could have counted. Its energy hasn't been tested against measurement."], "structure": {"cell": {"a": 5.725}, "sites": [["Ni", "8c", 0.25, 0.25, 0.25], ["Zn", "4a", 0, 0, 0], ["Ga", "4b", 0.5, 0.5, 0.5]], "relaxed_in": "r²SCAN", "starting_structure": "a calculated one from the Open Quantum Materials Database"}, "values": {"unscreened_plasma_energy_of_free_electrons_eV": 7.02, "lowest_plasmon_eV": 14.48, "interband_onset_eV": null, "reflectance_percent": {"450 nm": 31, "550 nm": 49, "633 nm": 54, "650 nm": 56}, "permittivity_at_633_nm": {"ε1": -4.7, "ε2": 10}, "dip_in_reflectance": {"wavelength_nm": 420, "reflectance_percent": 26}, "interband_ε2": {"0.5 eV": 11, "0.75 eV": 4.9, "1 eV": 6.2, "1.25 eV": 8.5, "1.5 eV": 11, "2 eV": 9.3, "3 eV": 5.7, "5 eV": 6.5}, "plasmonic_quality_−ε1/ε2_at_633_nm": 0.47, "colour_CIELAB": {"L*": 75, "a*": -3, "b*": 19, "C*": 19}, "sunlight_absorbed_by_an_opaque_piece_percent": 38, "daylight_through_a_10_nm_film_percent": 43, "absorption_of_a_small_sphere_in_water_um2_per_um3": {"400 to 700 nm": 27, "700 to 1350 nm": 7.1}, "mean_interband_ε2_from_800_to_2500_nm": 7.6}, "ground_state": {"method": "r²SCAN", "program": "dft", "energy_above_hull_meV_per_atom": 3, "magnetic_order": "none"}, "notes_on_the_results": {"notes": ["The mean ε₁ first rises through zero at 2.68 eV, but with an ε₂ of 6.2 that is too damped to count as a plasmon. The lowest zero that is sharp, or has little loss, is the plasmon at 14.48 eV.", "Up to 8 eV, the mean ε₂ of the transitions between bands has local peaks of 12 at 1.6 eV, 20 at 4.2 eV and 10 at 6.0 eV. It is already over 1 at 0.3 eV, the lowest energy that is looked at, so no onset is given. A clear window, in which it stays under 1 just above the plasmon, is looked for only where the plasmon lies under 5 eV.", "Between 0.5 and 5 eV, a small sphere of it in water absorbs with its most prominent peak at 4.85 eV, where its cross-section for each volume is 67 μm² per μm³ and ε is −1.1 + 6.9i. The sphere's plasmon needs ε₁ near −3.5 and a small ε₂."]}, "run_times": {"this_property": ["r²SCAN single point with independent-particle optics (4 atoms, 11×11×11 k-mesh, 26 empty bands, k·p interpolation between the k-points): 1.9 min on 4 vCPUs (AMD EPYC)."]}}